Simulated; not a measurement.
{"material": "amorphous Sc₀.₈Ta₀.₂O₁.₇ on GaN", "family": "amorphous insulators on GaN and silicon carbide", "design": {"channel": "GaN", "host": "Sc", "guest": "Ta", "share": 0.2, "nitrogen": 0}, "what": "one periodic stack of amorphous Sc₀.₈Ta₀.₂O₁.₇ and GaN(0001), with two interfaces", "formula": "Ga120Sc32Ta8H18N120O77", "method": "Quenched from the melt with the learned potential PET-MAD, and partly relaxed in r²SCAN with the channel's inner planes held. The barriers use this stack's line-up, HSE06 edges for the channel, and dielectric-dependent PBE0 edges for the vibrating glass. The channel is two mirrored halves, whose backs are capped with hydrogen and face each other across a gap.", "check_against_measurements": {"summary": "Barriers for holes were compared with 18 photoemission values from three groups, mostly of simple oxides on GaN. A change of insulator within one group's values was 0.63 eV off, against 1.03 eV for predicting no change, but among the metal oxides alone it was hardly better than predicting no change. Barriers for electrons failed the same check (1.6 eV off, no better than no change), and oxynitrides, the interface's own dipole and the other properties are unchecked.", "properties": {"barrier for holes": {"bar": "missed, with an error in a change of 0.63 eV, where 0.5 was allowed and predicting no change gives 1.03", "least_change_taken_as_resolved": "0.65 eV"}}, "failed": {"barrier for electrons": "an error in a change of 1.63 eV, against a bar of 0.50 and 1.60 for predicting no change"}}, "known_limit": "Against 12 measured cases on GaN and SiC, ten of this method's conduction edges were within about 0.8 eV, as often high as low. MgO's was about 3 eV too low, and that of an oxide of Al and Ti 1.5 eV too high. So a change in the barrier for electrons between insulators was no better than predicting none.", "caveats": ["By our own rule, a cell is partly crystallised if its cations' strongest Bragg peak is over half a perfect crystal's. Glassy ones have 0.15 to 0.4 of it, and some lie between.", "The hybrid's gaps of these glasses can miss those of real films by about 2 eV either way. Silica's is 9.9 eV against a measured 8.9 (Afanas'ev and Stesmans, 2000), and MgO's barriers on GaN are 2.3 eV for holes and 0.1 for electrons, against a measured 1.2 and 2.8 (Supardan and colleagues, 2019)."], "quench_ps": 13.8, "partly_crystallised": false, "strongest_bragg_peak_of_the_cations": 0.257, "barriers_ev": {"electrons": 1.54, "holes": 1.079}, "r2scan_gap_at_one_k_point_ev": 2.423, "largest_force_left_ev_angstrom": 0.079, "structure_from_learned_potential": {"lattice_angstrom": [[9.567, 5.524, 0.0], [-9.567, 5.524, 0.0], [0.0, 0.0, 44.225]], "sites_fractional": [["Ga", 0.0063, 0.5119, 0.6333], ["Ga", 0.1734, 0.8478, 0.6354], ["Ga", 0.0021, 0.0085, 0.6354], ["Ga", 0.1727, 0.3434, 0.6338], ["Ga", 0.3392, 0.676, 0.6346], ["Ga", 0.3354, 0.1744, 0.6347], ["Ga", 0.5043, 0.5088, 0.632], ["Ga", 0.671, 0.8415, 0.6351], ["Ga", 0.5071, 0.0135, 0.6346], ["Ga", 0.6656, 0.3408, 0.6309], ["Ga", 0.8361, 0.6743, 0.6345], ["Ga", 0.8352, 0.1814, 0.6357], ["N", 0.174, 0.68, 0.6202], ["N", 0.3394, 0.0098, 0.6202], ["N", 0.1674, 0.1729, 0.6203], ["N", 0.3375, 0.5094, 0.6189], ["N", 0.5065, 0.8446, 0.6205], ["N", 0.4976, 0.3385, 0.6184], ["N", 0.6726, 0.6774, 0.6195], ["N", 0.8366, 0.0123, 0.6218], ["N", 0.6711, 0.1763, 0.6187], ["N", 0.8364, 0.5079, 0.6197], ["N", 0.0027, 0.8419, 0.6204], ["N", 0.0039, 0.3423, 0.6201], ["Ga", 0.1683, 0.6689, 0.5759], ["Ga", 0.3342, 0.001, 0.576], ["Ga", 0.1666, 0.1672, 0.576], ["Ga", 0.3335, 0.5012, 0.5753], ["Ga", 0.501, 0.8348, 0.5762], ["Ga", 0.4987, 0.3333, 0.5749], ["Ga", 0.6679, 0.6685, 0.5755], ["Ga", 0.8339, 0.0018, 0.5766], ["Ga", 0.6674, 0.1671, 0.5752], ["Ga", 0.8342, 0.5015, 0.5754], ["Ga", 0.0005, 0.8345, 0.5761], ["Ga", 0.0002, 0.3339, 0.5759], ["N", 0.0, 0.5, 0.5612], ["N", 0.1667, 0.8333, 0.5612], ["N", 0.0, 0.0, 0.5612], ["N", 0.1667, 0.3333, 0.5612], ["N", 0.3333, 0.6667, 0.5612], ["N", 0.3333, 0.1667, 0.5612], ["N", 0.5, 0.5, 0.5612], ["N", 0.6667, 0.8333, 0.5612], ["N", 0.5, 0.0, 0.5612], ["N", 0.6667, 0.3333, 0.5612], ["N", 0.8333, 0.6667, 0.5612], ["N", 0.8333, 0.1667, 0.5612], ["Ga", 0.0, 0.5, 0.517], ["Ga", 0.1667, 0.8333, 0.517], ["Ga", 0.0, 0.0, 0.517], ["Ga", 0.1667, 0.3333, 0.517], ["Ga", 0.3333, 0.6667, 0.517], ["Ga", 0.3333, 0.1667, 0.517], ["Ga", 0.5, 0.5, 0.517], ["Ga", 0.6667, 0.8333, 0.517], ["Ga", 0.5, 0.0, 0.517], ["Ga", 0.6667, 0.3333, 0.517], ["Ga", 0.8333, 0.6667, 0.517], ["Ga", 0.8333, 0.1667, 0.517], ["N", 0.1667, 0.6667, 0.5025], ["N", 0.3333, 1.0, 0.5025], ["N", 0.1667, 0.1667, 0.5025], ["N", 0.3333, 0.5, 0.5025], ["N", 0.5, 0.8333, 0.5025], ["N", 0.5, 0.3333, 0.5025], ["N", 0.6667, 0.6667, 0.5025], ["N", 0.8333, 1.0, 0.5025], ["N", 0.6667, 0.1667, 0.5025], ["N", 0.8333, 0.5, 0.5025], ["N", 0.0, 0.8333, 0.5025], ["N", 1.0, 0.3333, 0.5025], ["Ga", 0.1667, 0.6667, 0.4582], ["Ga", 0.3333, 1.0, 0.4582], ["Ga", 0.1667, 0.1667, 0.4582], ["Ga", 0.3333, 0.5, 0.4582], ["Ga", 0.5, 0.8333, 0.4582], ["Ga", 0.5, 0.3333, 0.4582], ["Ga", 0.6667, 0.6667, 0.4582], ["Ga", 0.8333, 1.0, 0.4582], ["Ga", 0.6667, 0.1667, 0.4582], ["Ga", 0.8333, 0.5, 0.4582], ["Ga", 0.0, 0.8333, 0.4582], ["Ga", 1.0, 0.3333, 0.4582], ["N", 0.0, 0.5, 0.4438], ["N", 0.1667, 0.8333, 0.4438], ["N", 0.0, 0.0, 0.4438], ["N", 0.1667, 0.3333, 0.4438], ["N", 0.3333, 0.6667, 0.4438], ["N", 0.3333, 0.1667, 0.4438], ["N", 0.5, 0.5, 0.4438], ["N", 0.6667, 0.8333, 0.4438], ["N", 0.5, 0.0, 0.4438], ["N", 0.6667, 0.3333, 0.4438], ["N", 0.8333, 0.6667, 0.4438], ["N", 0.8333, 0.1667, 0.4438], ["Ga", 0.0, 0.5, 0.3995], ["Ga", 0.1667, 0.8333, 0.3995], ["Ga", 0.0, 0.0, 0.3995], ["Ga", 0.1667, 0.3333, 0.3995], ["Ga", 0.3333, 0.6667, 0.3995], ["Ga", 0.3333, 0.1667, 0.3995], ["Ga", 0.5, 0.5, 0.3995], ["Ga", 0.6667, 0.8333, 0.3995], ["Ga", 0.5, 0.0, 0.3995], ["Ga", 0.6667, 0.3333, 0.3995], ["Ga", 0.8333, 0.6667, 0.3995], ["Ga", 0.8333, 0.1667, 0.3995], ["N", 0.1667, 0.6667, 0.385], ["N", 0.3333, 1.0, 0.385], ["N", 0.1667, 0.1667, 0.385], ["N", 0.3333, 0.5, 0.385], ["N", 0.5, 0.8333, 0.385], ["N", 0.5, 0.3333, 0.385], ["N", 0.6667, 0.6667, 0.385], ["N", 0.8333, 1.0, 0.385], ["N", 0.6667, 0.1667, 0.385], ["N", 0.8333, 0.5, 0.385], ["N", 0.0, 0.8333, 0.385], ["N", 1.0, 0.3333, 0.385], ["H", 0.3333, 1.0, 0.362], ["H", 0.1667, 0.1667, 0.362], ["H", 0.3333, 0.5, 0.362], ["H", 0.5, 0.8333, 0.362], ["H", 0.6667, 0.6667, 0.362], ["H", 0.6667, 0.1667, 0.362], ["H", 0.8333, 0.5, 0.362], ["H", 0.0, 0.8333, 0.362], ["H", 1.0, 0.3333, 0.362], ["Ga", 0.0, 0.4948, 0.0006], ["Ga", 0.1708, 0.8226, 0.9999], ["Ga", 0.0017, 0.9936, 0.0002], ["Ga", 0.1639, 0.3241, 0.0024], ["Ga", 0.3307, 0.6561, 0.0003], ["Ga", 0.3293, 0.1561, 0.9994], ["Ga", 0.4994, 0.4939, 0.0009], ["Ga", 0.6664, 0.8276, 0.9984], ["Ga", 0.5028, 0.9953, 0.9996], ["Ga", 0.6676, 0.3279, 0.9998], ["Ga", 0.8328, 0.6613, 0.0003], ["Ga", 0.8359, 0.1608, 0.9986], ["N", 0.1663, 0.6581, 0.0153], ["N", 0.3344, 0.9918, 0.0144], ["N", 0.1672, 0.1587, 0.0156], ["N", 0.3323, 0.4923, 0.0155], ["N", 0.4984, 0.8255, 0.0134], ["N", 0.4985, 0.3249, 0.0134], ["N", 0.6668, 0.6628, 0.0145], ["N", 0.8334, 0.993, 0.014], ["N", 0.6705, 0.1636, 0.0141], ["N", 0.8324, 0.4946, 0.0146], ["N", 0.0028, 0.8259, 0.0136], ["N", 0.9976, 0.3282, 0.0146], ["Ga", 0.1667, 0.6658, 0.059], ["Ga", 0.3336, 0.999, 0.0584], ["Ga", 0.1669, 0.1653, 0.0591], ["Ga", 0.3334, 0.4995, 0.0591], ["Ga", 0.5, 0.8324, 0.0581], ["Ga", 0.4998, 0.3319, 0.0583], ["Ga", 0.6669, 0.6669, 0.0585], ["Ga", 0.8333, 0.9992, 0.0582], ["Ga", 0.6676, 0.1664, 0.0583], ["Ga", 0.8331, 0.4992, 0.0587], ["Ga", 0.0007, 0.8325, 0.0583], ["Ga", 0.9991, 0.3325, 0.0587], ["N", 0.0, 0.5, 0.0732], ["N", 0.1667, 0.8333, 0.0732], ["N", 0.0, 0.0, 0.0732], ["N", 0.1667, 0.3333, 0.0732], ["N", 0.3333, 0.6667, 0.0732], ["N", 0.3333, 0.1667, 0.0732], ["N", 0.5, 0.5, 0.0732], ["N", 0.6667, 0.8333, 0.0732], ["N", 0.5, 0.0, 0.0732], ["N", 0.6667, 0.3333, 0.0732], ["N", 0.8333, 0.6667, 0.0732], ["N", 0.8333, 0.1667, 0.0732], ["Ga", 0.0, 0.5, 0.1175], ["Ga", 0.1667, 0.8333, 0.1175], ["Ga", 0.0, 0.0, 0.1175], ["Ga", 0.1667, 0.3333, 0.1175], ["Ga", 0.3333, 0.6667, 0.1175], ["Ga", 0.3333, 0.1667, 0.1175], ["Ga", 0.5, 0.5, 0.1175], ["Ga", 0.6667, 0.8333, 0.1175], ["Ga", 0.5, 0.0, 0.1175], ["Ga", 0.6667, 0.3333, 0.1175], ["Ga", 0.8333, 0.6667, 0.1175], ["Ga", 0.8333, 0.1667, 0.1175], ["N", 0.1667, 0.6667, 0.1319], ["N", 0.3333, 1.0, 0.1319], ["N", 0.1667, 0.1667, 0.1319], ["N", 0.3333, 0.5, 0.1319], ["N", 0.5, 0.8333, 0.1319], ["N", 0.5, 0.3333, 0.1319], ["N", 0.6667, 0.6667, 0.1319], ["N", 0.8333, 1.0, 0.1319], ["N", 0.6667, 0.1667, 0.1319], ["N", 0.8333, 0.5, 0.1319], ["N", 0.0, 0.8333, 0.1319], ["N", 1.0, 0.3333, 0.1319], ["Ga", 0.1667, 0.6667, 0.1762], ["Ga", 0.3333, 1.0, 0.1762], ["Ga", 0.1667, 0.1667, 0.1762], ["Ga", 0.3333, 0.5, 0.1762], ["Ga", 0.5, 0.8333, 0.1762], ["Ga", 0.5, 0.3333, 0.1762], ["Ga", 0.6667, 0.6667, 0.1762], ["Ga", 0.8333, 1.0, 0.1762], ["Ga", 0.6667, 0.1667, 0.1762], ["Ga", 0.8333, 0.5, 0.1762], ["Ga", 0.0, 0.8333, 0.1762], ["Ga", 1.0, 0.3333, 0.1762], ["N", 0.0, 0.5, 0.1907], ["N", 0.1667, 0.8333, 0.1907], ["N", 0.0, 0.0, 0.1907], ["N", 0.1667, 0.3333, 0.1907], ["N", 0.3333, 0.6667, 0.1907], ["N", 0.3333, 0.1667, 0.1907], ["N", 0.5, 0.5, 0.1907], ["N", 0.6667, 0.8333, 0.1907], ["N", 0.5, 0.0, 0.1907], ["N", 0.6667, 0.3333, 0.1907], ["N", 0.8333, 0.6667, 0.1907], ["N", 0.8333, 0.1667, 0.1907], ["Ga", 0.0, 0.5, 0.2349], ["Ga", 0.1667, 0.8333, 0.2349], ["Ga", 0.0, 0.0, 0.2349], ["Ga", 0.1667, 0.3333, 0.2349], ["Ga", 0.3333, 0.6667, 0.2349], ["Ga", 0.3333, 0.1667, 0.2349], ["Ga", 0.5, 0.5, 0.2349], ["Ga", 0.6667, 0.8333, 0.2349], ["Ga", 0.5, 0.0, 0.2349], ["Ga", 0.6667, 0.3333, 0.2349], ["Ga", 0.8333, 0.6667, 0.2349], ["Ga", 0.8333, 0.1667, 0.2349], ["N", 0.1667, 0.6667, 0.2494], ["N", 0.3333, 1.0, 0.2494], ["N", 0.1667, 0.1667, 0.2494], ["N", 0.3333, 0.5, 0.2494], ["N", 0.5, 0.8333, 0.2494], ["N", 0.5, 0.3333, 0.2494], ["N", 0.6667, 0.6667, 0.2494], ["N", 0.8333, 1.0, 0.2494], ["N", 0.6667, 0.1667, 0.2494], ["N", 0.8333, 0.5, 0.2494], ["N", 0.0, 0.8333, 0.2494], ["N", 1.0, 0.3333, 0.2494], ["H", 0.3333, 1.0, 0.2724], ["H", 0.1667, 0.1667, 0.2724], ["H", 0.3333, 0.5, 0.2724], ["H", 0.5, 0.8333, 0.2724], ["H", 0.6667, 0.6667, 0.2724], ["H", 0.6667, 0.1667, 0.2724], ["H", 0.8333, 0.5, 0.2724], ["H", 0.0, 0.8333, 0.2724], ["H", 1.0, 0.3333, 0.2724], ["O", 0.687, 0.7764, 0.8936], ["O", 0.1627, 0.4821, 0.9097], ["O", 0.0041, 0.8619, 0.7214], ["Sc", 0.4637, 0.0303, 0.7512], ["Sc", 0.889, 0.572, 0.8684], ["Sc", 0.2888, 0.1574, 0.8803], ["O", 0.7254, 0.6804, 0.7265], ["O", 0.2897, 0.5732, 0.8461], ["Sc", 0.3811, 0.2502, 0.7547], ["O", 0.0271, 0.5381, 0.6748], ["O", 0.4764, 0.4389, 0.73], ["O", 0.89, 0.6531, 0.7804], ["Sc", 0.286, 0.6669, 0.7533], ["Sc", 0.5814, 0.8664, 0.8093], ["O", 0.0229, 0.9359, 0.7921], ["O", 0.1871, 0.2026, 0.7297], ["O", 0.6321, 0.3307, 0.6722], ["Sc", 0.063, 0.113, 0.8168], ["O", 0.8491, 0.1409, 0.9573], ["O", 0.3216, 0.1194, 0.9582], ["O", 0.8294, 0.3882, 0.9004], ["O", 0.6178, 0.0396, 0.7864], ["O", 0.1651, 0.8693, 0.6769], ["O", 0.8007, 0.3234, 0.7854], ["Sc", 0.5637, 0.4595, 0.8749], ["O", 0.6977, 0.4229, 0.8506], ["O", 0.0407, 0.9618, 0.8994], ["Sc", 0.6466, 0.6517, 0.9338], ["Sc", 0.5671, 0.6188, 0.7573], ["Sc", 0.1374, 0.3403, 0.762], ["O", 0.5186, 0.516, 0.6731], ["O", 0.4234, 0.1267, 0.787], ["O", 0.0761, 0.658, 0.7377], ["Ta", 0.8326, 0.4927, 0.9348], ["O", 0.7337, 0.5579, 0.9057], ["O", 0.8551, 0.0442, 0.9024], ["Sc", 0.4884, 0.1464, 0.9335], ["Sc", 0.8481, 0.7764, 0.8095], ["Sc", 0.0335, 0.383, 0.6973], ["O", 0.207, 0.4868, 0.7282], ["O", 0.6796, 0.3379, 0.9561], ["O", 0.3137, 0.0093, 0.9049], ["Sc", 0.2877, 0.9893, 0.8199], ["Ta", 0.1717, 0.0526, 0.705], ["Sc", 0.0227, 0.6959, 0.6965], ["O", 0.4775, 0.6922, 0.7303], ["O", 0.87, 0.9631, 0.8383], ["O", 0.3833, 0.7501, 0.7968], ["O", 0.8105, 0.6389, 0.9583], ["O", 0.5357, 0.0193, 0.9588], ["O", 0.9945, 0.0033, 0.6787], ["O", 0.1837, 0.7999, 0.9574], ["O", 0.8349, 0.2351, 0.677], ["Ta", 0.8288, 0.8563, 0.7062], ["Ta", 0.6732, 0.2246, 0.7012], ["O", 0.5416, 0.5894, 0.8399], ["O", 0.1841, 0.3704, 0.6749], ["Sc", 0.6676, 0.2454, 0.8745], ["O", 0.3038, 0.1574, 0.6761], ["O", 0.7601, 0.2141, 0.8398], ["O", 0.5016, 0.2757, 0.8965], ["O", 0.6776, 0.7705, 0.7902], ["Ta", 0.2055, 0.6646, 0.8216], ["Ta", 0.1858, 0.6498, 0.9276], ["O", 0.4553, 0.5371, 0.9024], ["Sc", 0.8085, 0.1258, 0.759], ["Ta", 0.87, 0.9028, 0.8781], ["Sc", 0.199, 0.388, 0.8724], ["Sc", 0.649, 0.4943, 0.7009], ["O", 0.0232, 0.649, 0.909], ["O", 0.0189, 0.5407, 0.8398], ["O", 0.8275, 0.9722, 0.7348], ["O", 0.9693, 0.1951, 0.7891], ["Sc", 0.3667, 0.5168, 0.6991], ["Ta", 0.4075, 0.4402, 0.8125], ["O", 0.3755, 0.6879, 0.6755], ["O", 0.2022, 0.2558, 0.9053], ["O", 0.1094, 0.5105, 0.7872], ["O", 0.6623, 0.8235, 0.9561], ["Sc", 0.9425, 0.3329, 0.8197], ["O", 0.594, 0.0775, 0.903], ["O", 0.9529, 0.2958, 0.7376], ["O", 0.3474, 0.7568, 0.9037], ["O", 0.2463, 0.2648, 0.7921], ["O", 0.3717, 0.849, 0.7314], ["O", 0.2552, 0.8189, 0.8482], ["O", 0.6489, 0.0695, 0.7272], ["O", 0.6902, 0.8538, 0.6781], ["Sc", 0.6215, 0.2117, 0.809], ["O", 0.3653, 0.526, 0.7806], ["O", 0.4706, 0.0999, 0.8461], ["O", 0.9901, 0.5109, 0.9583], ["O", 0.0595, 0.2711, 0.8443], ["O", 0.5325, 0.4159, 0.7899], ["Sc", 0.0701, 0.8238, 0.7629], ["O", 0.4899, 0.5022, 0.9595], ["Sc", 0.481, 0.6877, 0.872], ["Sc", 0.9088, 0.4956, 0.7603], ["Sc", 0.0185, 0.1404, 0.9331], ["O", 0.1518, 0.3, 0.9615], ["O", 0.1868, 0.0621, 0.8427], ["Sc", 0.1551, 0.9448, 0.9356], ["O", 0.5417, 0.0409, 0.6759], ["O", 0.2618, 0.0194, 0.7388], ["O", 0.8771, 0.7414, 0.8552], ["O", 0.3528, 0.3406, 0.8526], ["O", 0.2888, 0.6113, 0.9593], ["O", 0.1916, 0.8039, 0.7936], ["O", 0.5256, 0.2145, 0.7283], ["Sc", 0.4224, 0.9374, 0.877], ["Sc", 0.6875, 0.0014, 0.9333], ["O", 0.7888, 0.4162, 0.7203], ["Sc", 0.3063, 0.444, 0.9371], ["Sc", 0.5085, 0.8568, 0.7005], ["O", 0.023, 0.9932, 0.9588], ["O", 0.8362, 0.6714, 0.6769], ["O", 0.5399, 0.8694, 0.8529]]}, "structure_after_r2scan": {"lattice_angstrom": [[9.567, 5.524, 0.0], [-9.567, 5.524, 0.0], [0.0, 0.0, 44.225]], "sites_fractional": [["Ga", 0.004, 0.5093, 0.6334], ["Ga", 0.1711, 0.845, 0.6355], ["Ga", 0.9997, 0.0058, 0.6356], ["Ga", 0.1703, 0.3409, 0.6338], ["Ga", 0.3372, 0.6731, 0.6348], ["Ga", 0.3334, 0.172, 0.6348], ["Ga", 0.5021, 0.5062, 0.6323], ["Ga", 0.6688, 0.8391, 0.6352], ["Ga", 0.5048, 0.0102, 0.6347], ["Ga", 0.6634, 0.3379, 0.6312], ["Ga", 0.8339, 0.6718, 0.6347], ["Ga", 0.8331, 0.179, 0.6358], ["N", 0.1721, 0.6776, 0.6204], ["N", 0.3373, 0.0075, 0.6203], ["N", 0.1654, 0.1705, 0.6204], ["N", 0.3356, 0.5069, 0.619], ["N", 0.5045, 0.8418, 0.6205], ["N", 0.4959, 0.3365, 0.6185], ["N", 0.6704, 0.675, 0.6196], ["N", 0.8346, 0.01, 0.6218], ["N", 0.669, 0.1738, 0.6188], ["N", 0.8341, 0.5055, 0.6198], ["N", 0.0007, 0.8397, 0.6204], ["N", 0.0017, 0.3401, 0.6201], ["Ga", 0.1682, 0.6688, 0.5761], ["Ga", 0.334, 0.0008, 0.5761], ["Ga", 0.1664, 0.167, 0.5761], ["Ga", 0.3334, 0.501, 0.5755], ["Ga", 0.5008, 0.8345, 0.5763], ["Ga", 0.4985, 0.3331, 0.575], ["Ga", 0.6677, 0.6682, 0.5757], ["Ga", 0.8337, 0.0016, 0.5767], ["Ga", 0.6671, 0.1669, 0.5753], ["Ga", 0.8338, 0.5012, 0.5756], ["Ga", 0.0003, 0.8342, 0.5762], ["Ga", 1.0, 0.3338, 0.576], ["N", 0.0, 0.5, 0.5612], ["N", 0.1667, 0.8333, 0.5612], ["N", 0.0, 0.0, 0.5612], ["N", 0.1667, 0.3333, 0.5612], ["N", 0.3333, 0.6667, 0.5612], ["N", 0.3333, 0.1667, 0.5612], ["N", 0.5, 0.5, 0.5612], ["N", 0.6667, 0.8333, 0.5612], ["N", 0.5, 0.0, 0.5612], ["N", 0.6667, 0.3333, 0.5612], ["N", 0.8333, 0.6667, 0.5612], ["N", 0.8333, 0.1667, 0.5612], ["Ga", 0.0, 0.5, 0.517], ["Ga", 0.1667, 0.8333, 0.517], ["Ga", 0.0, 0.0, 0.517], ["Ga", 0.1667, 0.3333, 0.517], ["Ga", 0.3333, 0.6667, 0.517], ["Ga", 0.3333, 0.1667, 0.517], ["Ga", 0.5, 0.5, 0.517], ["Ga", 0.6667, 0.8333, 0.517], ["Ga", 0.5, 0.0, 0.517], ["Ga", 0.6667, 0.3333, 0.517], ["Ga", 0.8333, 0.6667, 0.517], ["Ga", 0.8333, 0.1667, 0.517], ["N", 0.1667, 0.6667, 0.5025], ["N", 0.3333, 1.0, 0.5025], ["N", 0.1667, 0.1667, 0.5025], ["N", 0.3333, 0.5, 0.5025], ["N", 0.5, 0.8333, 0.5025], ["N", 0.5, 0.3333, 0.5025], ["N", 0.6667, 0.6667, 0.5025], ["N", 0.8333, 1.0, 0.5025], ["N", 0.6667, 0.1667, 0.5025], ["N", 0.8333, 0.5, 0.5025], ["N", 0.0, 0.8333, 0.5025], ["N", 1.0, 0.3333, 0.5025], ["Ga", 0.1667, 0.6667, 0.4582], ["Ga", 0.3333, 1.0, 0.4582], ["Ga", 0.1667, 0.1667, 0.4582], ["Ga", 0.3333, 0.5, 0.4582], ["Ga", 0.5, 0.8333, 0.4582], ["Ga", 0.5, 0.3333, 0.4582], ["Ga", 0.6667, 0.6667, 0.4582], ["Ga", 0.8333, 1.0, 0.4582], ["Ga", 0.6667, 0.1667, 0.4582], ["Ga", 0.8333, 0.5, 0.4582], ["Ga", 0.0, 0.8333, 0.4582], ["Ga", 1.0, 0.3333, 0.4582], ["N", 0.0, 0.5, 0.4438], ["N", 0.1667, 0.8333, 0.4438], ["N", 0.0, 0.0, 0.4438], ["N", 0.1667, 0.3333, 0.4438], ["N", 0.3333, 0.6667, 0.4438], ["N", 0.3333, 0.1667, 0.4438], ["N", 0.5, 0.5, 0.4438], ["N", 0.6667, 0.8333, 0.4438], ["N", 0.5, 0.0, 0.4438], ["N", 0.6667, 0.3333, 0.4438], ["N", 0.8333, 0.6667, 0.4438], ["N", 0.8333, 0.1667, 0.4438], ["Ga", 0.0, 0.5, 0.3995], ["Ga", 0.1667, 0.8333, 0.3995], ["Ga", 0.0, 0.0, 0.3995], ["Ga", 0.1667, 0.3333, 0.3995], ["Ga", 0.3333, 0.6667, 0.3995], ["Ga", 0.3333, 0.1667, 0.3995], ["Ga", 0.5, 0.5, 0.3995], ["Ga", 0.6667, 0.8333, 0.3995], ["Ga", 0.5, 0.0, 0.3995], ["Ga", 0.6667, 0.3333, 0.3995], ["Ga", 0.8333, 0.6667, 0.3995], ["Ga", 0.8333, 0.1667, 0.3995], ["N", 0.1667, 0.6667, 0.385], ["N", 0.3333, 1.0, 0.385], ["N", 0.1667, 0.1667, 0.385], ["N", 0.3333, 0.5, 0.385], ["N", 0.5, 0.8333, 0.385], ["N", 0.5, 0.3333, 0.385], ["N", 0.6667, 0.6667, 0.385], ["N", 0.8333, 1.0, 0.385], ["N", 0.6667, 0.1667, 0.385], ["N", 0.8333, 0.5, 0.385], ["N", 0.0, 0.8333, 0.385], ["N", 1.0, 0.3333, 0.385], ["H", 0.3333, 1.0, 0.362], ["H", 0.1667, 0.1667, 0.362], ["H", 0.3333, 0.5, 0.362], ["H", 0.5, 0.8333, 0.362], ["H", 0.6667, 0.6667, 0.362], ["H", 0.6667, 0.1667, 0.362], ["H", 0.8333, 0.5, 0.362], ["H", 0.0, 0.8333, 0.362], ["H", 1.0, 0.3333, 0.362], ["Ga", 0.9979, 0.4942, 0.0006], ["Ga", 0.1691, 0.8225, 0.9998], ["Ga", 0.9998, 0.9935, 0.0004], ["Ga", 0.1619, 0.3234, 0.0023], ["Ga", 0.3286, 0.6557, 0.0003], ["Ga", 0.3274, 0.1554, 0.9995], ["Ga", 0.4972, 0.4936, 0.001], ["Ga", 0.6645, 0.8275, 0.9985], ["Ga", 0.5007, 0.9951, 0.9997], ["Ga", 0.6657, 0.3273, 1.0], ["Ga", 0.8307, 0.6608, 0.0004], ["Ga", 0.8336, 0.1601, 0.9987], ["N", 0.1645, 0.6578, 0.0152], ["N", 0.3324, 0.9914, 0.0145], ["N", 0.1655, 0.1584, 0.0157], ["N", 0.3303, 0.4919, 0.0154], ["N", 0.4966, 0.8251, 0.0135], ["N", 0.497, 0.3248, 0.0135], ["N", 0.6651, 0.6625, 0.0144], ["N", 0.8317, 0.9927, 0.0142], ["N", 0.6687, 0.1632, 0.0142], ["N", 0.8307, 0.4943, 0.0146], ["N", 0.0012, 0.8256, 0.0136], ["N", 0.996, 0.3278, 0.0146], ["Ga", 0.1666, 0.6659, 0.059], ["Ga", 0.3334, 0.9989, 0.0584], ["Ga", 0.1669, 0.1654, 0.0591], ["Ga", 0.3331, 0.4994, 0.0591], ["Ga", 0.4998, 0.8324, 0.0581], ["Ga", 0.4995, 0.3319, 0.0582], ["Ga", 0.6667, 0.6669, 0.0585], ["Ga", 0.833, 0.9991, 0.0582], ["Ga", 0.6675, 0.1665, 0.0583], ["Ga", 0.8329, 0.4993, 0.0587], ["Ga", 0.0005, 0.8325, 0.0582], ["Ga", 0.9989, 0.3325, 0.0587], ["N", 0.0, 0.5, 0.0732], ["N", 0.1667, 0.8333, 0.0732], ["N", 0.0, 0.0, 0.0732], ["N", 0.1667, 0.3333, 0.0732], ["N", 0.3333, 0.6667, 0.0732], ["N", 0.3333, 0.1667, 0.0732], ["N", 0.5, 0.5, 0.0732], ["N", 0.6667, 0.8333, 0.0732], ["N", 0.5, 0.0, 0.0732], ["N", 0.6667, 0.3333, 0.0732], ["N", 0.8333, 0.6667, 0.0732], ["N", 0.8333, 0.1667, 0.0732], ["Ga", 0.0, 0.5, 0.1175], ["Ga", 0.1667, 0.8333, 0.1175], ["Ga", 0.0, 0.0, 0.1175], ["Ga", 0.1667, 0.3333, 0.1175], ["Ga", 0.3333, 0.6667, 0.1175], ["Ga", 0.3333, 0.1667, 0.1175], ["Ga", 0.5, 0.5, 0.1175], ["Ga", 0.6667, 0.8333, 0.1175], ["Ga", 0.5, 0.0, 0.1175], ["Ga", 0.6667, 0.3333, 0.1175], ["Ga", 0.8333, 0.6667, 0.1175], ["Ga", 0.8333, 0.1667, 0.1175], ["N", 0.1667, 0.6667, 0.1319], ["N", 0.3333, 1.0, 0.1319], ["N", 0.1667, 0.1667, 0.1319], ["N", 0.3333, 0.5, 0.1319], ["N", 0.5, 0.8333, 0.1319], ["N", 0.5, 0.3333, 0.1319], ["N", 0.6667, 0.6667, 0.1319], ["N", 0.8333, 1.0, 0.1319], ["N", 0.6667, 0.1667, 0.1319], ["N", 0.8333, 0.5, 0.1319], ["N", 0.0, 0.8333, 0.1319], ["N", 1.0, 0.3333, 0.1319], ["Ga", 0.1667, 0.6667, 0.1762], ["Ga", 0.3333, 1.0, 0.1762], ["Ga", 0.1667, 0.1667, 0.1762], ["Ga", 0.3333, 0.5, 0.1762], ["Ga", 0.5, 0.8333, 0.1762], ["Ga", 0.5, 0.3333, 0.1762], ["Ga", 0.6667, 0.6667, 0.1762], ["Ga", 0.8333, 1.0, 0.1762], ["Ga", 0.6667, 0.1667, 0.1762], ["Ga", 0.8333, 0.5, 0.1762], ["Ga", 0.0, 0.8333, 0.1762], ["Ga", 1.0, 0.3333, 0.1762], ["N", 0.0, 0.5, 0.1907], ["N", 0.1667, 0.8333, 0.1907], ["N", 0.0, 0.0, 0.1907], ["N", 0.1667, 0.3333, 0.1907], ["N", 0.3333, 0.6667, 0.1907], ["N", 0.3333, 0.1667, 0.1907], ["N", 0.5, 0.5, 0.1907], ["N", 0.6667, 0.8333, 0.1907], ["N", 0.5, 0.0, 0.1907], ["N", 0.6667, 0.3333, 0.1907], ["N", 0.8333, 0.6667, 0.1907], ["N", 0.8333, 0.1667, 0.1907], ["Ga", 0.0, 0.5, 0.2349], ["Ga", 0.1667, 0.8333, 0.2349], ["Ga", 0.0, 0.0, 0.2349], ["Ga", 0.1667, 0.3333, 0.2349], ["Ga", 0.3333, 0.6667, 0.2349], ["Ga", 0.3333, 0.1667, 0.2349], ["Ga", 0.5, 0.5, 0.2349], ["Ga", 0.6667, 0.8333, 0.2349], ["Ga", 0.5, 0.0, 0.2349], ["Ga", 0.6667, 0.3333, 0.2349], ["Ga", 0.8333, 0.6667, 0.2349], ["Ga", 0.8333, 0.1667, 0.2349], ["N", 0.1667, 0.6667, 0.2494], ["N", 0.3333, 1.0, 0.2494], ["N", 0.1667, 0.1667, 0.2494], ["N", 0.3333, 0.5, 0.2494], ["N", 0.5, 0.8333, 0.2494], ["N", 0.5, 0.3333, 0.2494], ["N", 0.6667, 0.6667, 0.2494], ["N", 0.8333, 1.0, 0.2494], ["N", 0.6667, 0.1667, 0.2494], ["N", 0.8333, 0.5, 0.2494], ["N", 0.0, 0.8333, 0.2494], ["N", 1.0, 0.3333, 0.2494], ["H", 0.3333, 1.0, 0.2724], ["H", 0.1667, 0.1667, 0.2724], ["H", 0.3333, 0.5, 0.2724], ["H", 0.5, 0.8333, 0.2724], ["H", 0.6667, 0.6667, 0.2724], ["H", 0.6667, 0.1667, 0.2724], ["H", 0.8333, 0.5, 0.2724], ["H", 0.0, 0.8333, 0.2724], ["H", 1.0, 0.3333, 0.2724], ["O", 0.6792, 0.7712, 0.8936], ["O", 0.1558, 0.4785, 0.91], ["O", 0.9981, 0.855, 0.7216], ["Sc", 0.4556, 0.0216, 0.7514], ["Sc", 0.882, 0.568, 0.8688], ["Sc", 0.2832, 0.1552, 0.8804], ["O", 0.717, 0.6705, 0.7265], ["O", 0.2804, 0.5684, 0.8464], ["Sc", 0.3721, 0.2413, 0.7547], ["O", 0.0207, 0.5322, 0.6749], ["O", 0.4685, 0.4295, 0.7302], ["O", 0.8804, 0.6457, 0.7808], ["Sc", 0.2787, 0.6574, 0.7541], ["Sc", 0.5718, 0.8569, 0.8097], ["O", 0.0155, 0.9282, 0.7927], ["O", 0.1817, 0.1958, 0.7296], ["O", 0.6264, 0.3227, 0.6722], ["Sc", 0.0552, 0.1063, 0.8171], ["O", 0.8434, 0.1391, 0.9574], ["O", 0.3167, 0.1177, 0.9584], ["O", 0.82, 0.3837, 0.9007], ["O", 0.6094, 0.0305, 0.7866], ["O", 0.1601, 0.8633, 0.677], ["O", 0.7924, 0.3121, 0.7851], ["Sc", 0.557, 0.4573, 0.8749], ["O", 0.691, 0.4206, 0.851], ["O", 0.0325, 0.9572, 0.8996], ["Sc", 0.6416, 0.6499, 0.934], ["Sc", 0.5604, 0.6096, 0.7578], ["Sc", 0.1291, 0.3307, 0.762], ["O", 0.5122, 0.5079, 0.6734], ["O", 0.416, 0.1199, 0.7869], ["O", 0.0674, 0.65, 0.7382], ["Ta", 0.8265, 0.4901, 0.935], ["O", 0.7262, 0.554, 0.9061], ["O", 0.847, 0.0395, 0.9027], ["Sc", 0.4825, 0.1438, 0.9336], ["Sc", 0.8388, 0.7693, 0.81], ["Sc", 0.027, 0.3767, 0.6978], ["O", 0.1985, 0.4789, 0.7283], ["O", 0.6746, 0.3355, 0.9565], ["O", 0.3072, 0.0073, 0.9051], ["Sc", 0.2784, 0.9828, 0.82], ["Ta", 0.1661, 0.0449, 0.7047], ["Sc", 0.0174, 0.6896, 0.6969], ["O", 0.4694, 0.6823, 0.7305], ["O", 0.8624, 0.9582, 0.8386], ["O", 0.3745, 0.7427, 0.7973], ["O", 0.8054, 0.6368, 0.9585], ["O", 0.5306, 0.0174, 0.959], ["O", 0.9889, 0.9953, 0.6787], ["O", 0.1774, 0.798, 0.9574], ["O", 0.8297, 0.228, 0.6771], ["Ta", 0.8219, 0.8461, 0.7061], ["Ta", 0.6662, 0.215, 0.7013], ["O", 0.5318, 0.5863, 0.8398], ["O", 0.1779, 0.3658, 0.6749], ["Sc", 0.6593, 0.2416, 0.8745], ["O", 0.2983, 0.1518, 0.676], ["O", 0.7533, 0.2099, 0.84], ["O", 0.4948, 0.2732, 0.8964], ["O", 0.6692, 0.7627, 0.7902], ["Ta", 0.1957, 0.6586, 0.822], ["Ta", 0.1786, 0.6456, 0.928], ["O", 0.4473, 0.5335, 0.9023], ["Sc", 0.8007, 0.1158, 0.7593], ["Ta", 0.8624, 0.8987, 0.8783], ["Sc", 0.1924, 0.3844, 0.8728], ["Sc", 0.6405, 0.484, 0.7013], ["O", 0.0155, 0.6437, 0.9093], ["O", 0.0095, 0.5344, 0.8399], ["O", 0.8173, 0.9604, 0.7347], ["O", 0.9615, 0.1874, 0.7894], ["Sc", 0.3599, 0.5084, 0.6995], ["Ta", 0.3982, 0.4346, 0.8125], ["O", 0.3716, 0.6815, 0.6756], ["O", 0.1951, 0.2521, 0.9054], ["O", 0.0995, 0.5032, 0.7873], ["O", 0.6586, 0.8224, 0.9562], ["Sc", 0.9357, 0.327, 0.8198], ["O", 0.5855, 0.0733, 0.903], ["O", 0.9456, 0.2835, 0.7374], ["O", 0.3391, 0.7536, 0.9041], ["O", 0.2391, 0.2575, 0.7922], ["O", 0.3646, 0.8396, 0.7319], ["O", 0.2455, 0.8135, 0.8484], ["O", 0.6411, 0.0606, 0.7274], ["O", 0.6849, 0.8456, 0.6781], ["Sc", 0.6135, 0.1998, 0.8089], ["O", 0.3544, 0.5181, 0.7803], ["O", 0.4624, 0.0947, 0.8461], ["O", 0.9853, 0.5079, 0.9584], ["O", 0.0548, 0.2675, 0.8441], ["O", 0.526, 0.4155, 0.7899], ["Sc", 0.0599, 0.8148, 0.7633], ["O", 0.485, 0.5012, 0.9597], ["Sc", 0.4725, 0.6841, 0.8723], ["Sc", 0.9009, 0.4881, 0.7608], ["Sc", 0.0114, 0.1392, 0.9333], ["O", 0.1477, 0.2981, 0.9616], ["O", 0.1804, 0.0581, 0.8429], ["Sc", 0.1491, 0.9434, 0.9358], ["O", 0.5364, 0.0324, 0.676], ["O", 0.2555, 0.0118, 0.7385], ["O", 0.8689, 0.7362, 0.8555], ["O", 0.3458, 0.3366, 0.8527], ["O", 0.2849, 0.6103, 0.9594], ["O", 0.1831, 0.7965, 0.7937], ["O", 0.5182, 0.2058, 0.7281], ["Sc", 0.4137, 0.933, 0.8772], ["Sc", 0.6808, 0.9989, 0.9334], ["O", 0.7821, 0.406, 0.7205], ["Sc", 0.3014, 0.4417, 0.9372], ["Sc", 0.5028, 0.8481, 0.7012], ["O", 0.0183, 0.993, 0.959], ["O", 0.8315, 0.667, 0.677], ["O", 0.5317, 0.8652, 0.8532]]}, "definitions": "The barrier for holes is the channel's valence edge less the insulator's, and that for electrons is the insulator's conduction edge less the channel's. By our own rule, the glass's valence edge passes over one filled level for every 20 anions, which in oxides usually puts it 0.2 to 0.7 eV under the highest, and with nitrogen can put it further. Its conduction edge passes over up to as many empty levels that are spread over fewer than ten atoms.", "run_times": ["r²SCAN and HSE06 on the channel's crystal (4 atoms): 11 s on 16 vCPUs (Intel Xeon).", "melt, quench and vibrations of the glass with PET-MAD, 6 runs (108 atoms): 968 to 3,310 s each on 4 vCPUs (AMD EPYC, Intel Xeon).", "r²SCAN relaxation of the glass in the DFT code, 6 runs (108 atoms): 245 to 1,300 s each on 16 vCPUs (AMD EPYC, Intel Xeon).", "levels of the glass in the DFT code, once with HSE06 and twice with dielectric-dependent PBE0, 6 runs (108 atoms): 256 to 630 s each on 16 vCPUs (AMD EPYC, Intel Xeon).", "melt and quench of the insulator on the channel with PET-MAD, 10 runs (285 atoms): 604 to 3,430 s each on 16 vCPUs (AMD EPYC, Intel Xeon).", "r²SCAN relaxation of the stack in the DFT code, 10 runs (375 atoms): 436 to 1,107 s each on 16 vCPUs (AMD EPYC, Intel Xeon)."]}